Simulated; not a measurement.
{"formula": "Sr2Ru7O18", "space_group": "P-1", "property": "band gap and magnetic moments under pressure", "method": {"name": "r²SCAN, from cells of slightly less and more volume with the shape and atoms relaxed, at 0 K", "program": "dft", "known_error": "In our tests of r²SCAN on nine mostly stiff crystals without moments, the gap's dE/d ln V was on average 1.0 eV from the measured one and its dE/dP 7 meV per GPa, though a soft crystal's error per GPa can be many times that, and those tests say nothing of a magnet's slopes."}, "notes": ["The remaining notes are on the crystal's structure and ground state.", "r²SCAN can choose the wrong magnetic order, or give one to a crystal that really has none."], "caution": "Some of these results are doubtful; see the notes after them.", "structure": {"cell": {"a": 6.665, "b": 7.048, "c": 7.538, "alpha": 92.39, "beta": 95.24, "gamma": 115.94}, "sites": [["Sr", "2i", 0.3148, 0.6826, 0.1046], ["Ru", "1a", 0, 0, 0], ["Ru", "2i", 0.1702, 0.3813, 0.6955], ["Ru", "2i", 0.2056, 0.8781, 0.6891], ["Ru", "2i", 0.387, 0.2803, 0.3831], ["O", "2i", 0.0637, 0.2723, 0.916], ["O", "2i", 0.0911, 0.7616, 0.4537], ["O", "2i", 0.0917, 0.1295, 0.2508], ["O", "2i", 0.1043, 0.6058, 0.7832], ["O", "2i", 0.2831, 0.1682, 0.6099], ["O", "2i", 0.287, 0.0111, 0.9305], ["O", "2i", 0.32, 0.5159, 0.4769], ["O", "2i", 0.4835, 0.5509, 0.8109], ["O", "2i", 0.4969, 0.0838, 0.3238]], "relaxed_in": "r²SCAN", "starting_structure": "a guess, made by putting other elements into another crystal's structure, and relaxing or resizing it with learned potentials"}, "values": {"gap_slope_with_pressure_meV_per_GPa": -4.6, "gap_slope_with_log_volume_eV": 0.56, "least_direct_gap_slope_with_log_volume_eV": 0.63, "log_moment_slope_with_log_volume": 0.28, "hydrostatic_bulk_modulus_GPa": 123}, "ground_state": {"method": "r²SCAN", "program": "dft", "energy_above_hull_meV_per_atom": 15, "band_gap_eV": 0.07, "magnetic_order": "antiferromagnetic", "kind_of_order_is_decided_in_this_method": false}, "notes_on_the_results": {"notes": ["With 1% less and more volume (steps of 0.01 in ln V), and the shape and atoms relaxed, in the same magnetic order, the pressure changes by +1.26 and −1.21 GPa, which is a bulk modulus of 123 GPa. Each 1% of volume changes a by 0.26%, b by 0.22% and c by 0.50%, and the angles too.", "The r²SCAN gap changes by −5 meV when squeezed and by +6 meV when stretched, so dE/d ln V is 0.56 eV and dE/dP is −4.6 meV per GPa.", "The least direct gap changes by −6 meV when squeezed and by +7 meV when stretched, so its dE/d ln V is 0.63 eV and its dE/dP is −5.1 meV per GPa.", "The integral of the spin density's size, which is 0.44 μB per atom, changes by −0.28% when squeezed and by +0.28% when stretched, so d ln m/d ln V is 0.28.", "A slope of under 1 eV in the volume is within the method's error, so even its sign is unsure.", "The remaining notes are on the crystal's structure and ground state.", "The magnetic order is undecided, since the lowest states are too close to rank with confidence.", "Against the structure on which the magnetic orders were first compared, the lowest one's relaxation strains the crystal by up to 1.9% and shifts atoms by up to 0.10 Å.", "Without a U, the gap in r²SCAN of a compound with moments on an open d shell can be several times too narrow.", "The ground state leaves out spin–orbit coupling, which is strong on Ru, and can change or remove the moments, and with them the order and any gap."]}, "run_times": {"this_property": ["r²SCAN relaxation in a fixed cell, 9 runs (54 atoms, 175 k-points, spin-polarised): from 3.9 min (2 steps) to 14 min (7 steps) on 16 vCPUs (AMD EPYC), summing to 73 min.", "r²SCAN single point with band energies, 3 runs (54 atoms, 175 k-points, spin-polarised): from 4.9 min (bands at 222 k-points) to 5.7 min (bands at 243 k-points) on 16 vCPUs (AMD EPYC), summing to 16 min.", "Together these used 24 vCPU-hours."]}}